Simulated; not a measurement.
{"formula": "CoRh2InB", "space_group": "P4/mmm", "property": "relaxed structure and formation energy", "method": {"name": "r²SCAN", "program": "dft", "known_error": "On magnetic metals in our tests, it missed measured formation enthalpies by 0.08 eV per atom and volumes by 2% on average. Its competing phases and elements may have used any of our builds. Put on one zero, their energies agreed within 0.13 meV per atom in nine of ten, but about one magnetic run in fifty ended in another state."}, "notes": ["A learned potential took the relaxation's first steps, and DFT finished it. No distortion of lower symmetry was looked for, except any that an order of spins or orbitals brings, so the crystal may be unstable against one.", "The hull is built from a list of measured and predicted phases of these elements, in the same method. Most of those were relaxed by a learned potential and then loosely by DFT, which in a few left the potential's cell as it was.", "In our tests the cohesive energies of 22 transition metals missed by 0.4 eV per atom on average, and a compound carries its elements' errors in proportion.", "The states at the Fermi level are averaged over about 0.1 eV.", "Our list of phases has no other structure of this formula, so none was compared.", "r²SCAN puts the magnetic metals Cr, Fe and Co too low in energy beside many of their compounds, so one that has been made can seem unstable, most of all where that element is among its competing phases. In our tests, the formation energies of CoSb, Co₂P, Zr₂Co, HfCo₂, FeGe, FeSi and Cr₃Si lay about 0.1 to 0.2 eV per atom above measured ones, but those of Pt's alloys with Cr or Fe (CrPt₃, FePt, FePt₃ and Fe₃Pt) lay about as far below.", "r²SCAN can give a metal moments that are too large, or that the real one lacks, and can choose the wrong order."], "caution": "Some of these results are doubtful; see the notes after them.", "structure": {"cell": {"a": 4.103, "c": 3.945}, "sites": [["Co", "1a", 0, 0, 0], ["Rh", "2e", 0, 0.5, 0.5], ["In", "1c", 0.5, 0.5, 0], ["B", "1b", 0, 0, 0.5]], "relaxed_in": "r²SCAN", "before_relaxation": {"source": "a calculated one from the Alexandria database", "space_group": "P4/mmm", "cell": {"a": 4.133, "c": 3.949}, "sites": [["Co", "1a", 0, 0, 0], ["Rh", "2e", 0, 0.5, 0.5], ["In", "1c", 0.5, 0.5, 0], ["B", "1b", 0, 0, 0.5]]}}, "values": {"formation_energy_eV_per_atom": -0.312, "energy_above_hull_meV_per_atom": 68, "cohesive_energy_eV_per_atom": 5.15, "band_gap_eV": 0.0, "states_at_fermi_level_per_eV_per_atom": 0.38, "unenhanced_sommerfeld_coefficient_mJ_per_K2_per_mol_of_atoms": 0.9, "density_g_per_cm3": 9.76, "volume_Å3_per_atom": 13.28, "magnetic_order": "ferrimagnetic", "kind_of_order_is_decided_in_this_method": false, "net_moment_μB_per_formula_unit": 0.14, "dimensions_of_bonding": 3, "is_polar": false, "nearest_neighbours_Å": {"Co–B": 1.97, "Rh–B": 2.05, "Rh–In": 2.85}, "neighbours": {"Co": "2 B at 1.97 Å (180° apart), 8 Rh at 2.85 Å and 4 In at 2.90 Å", "Rh": "2 B at 2.05 Å (180° apart), 4 Co at 2.85 Å, 4 In at 2.85 Å and 4 Rh at 2.90 Å", "In": "8 Rh at 2.85 Å and 4 Co at 2.90 Å [cuboctahedron]", "B": "2 Co at 1.97 Å and 4 Rh at 2.05 Å [BCo₂Rh₄ octahedron]"}, "shortest_distances_of_other_pairs_Å": {"Co–Co": 3.94, "In–In": 3.94}, "lowest_mixture_of_other_formulas": [{"formula": "RhB", "space_group": "P6_3/mmc", "share_of_atoms": 0.4, "formation_energy_eV_per_atom": -0.435, "structure_is_from": "the Materials Project"}, {"formula": "RhIn", "space_group": "Pm-3m", "share_of_atoms": 0.4, "formation_energy_eV_per_atom": -0.515, "structure_is_from": "the Materials Project"}, {"formula": "Co", "share_of_atoms": 0.2}], "energy_above_that_mixture_meV_per_atom": 68}, "notes_on_the_results": {"notes": ["Another order lies about as low in the rougher runs, and the net moment is small, so the kind of order isn't decided.", "The formation energy is relative to ferromagnetic fcc Co (lower in r²SCAN than its usual form), fcc Rh, tetragonal In and α-rhombohedral B.", "In its magnetic order, a distortion shifts atoms by up to 0.01 Å, which is averaged out in the structure that is given."]}, "run_times": {"relaxation_and_ground_state": ["The learned potential PET-OMat, first guess at the structure, which DFT may not use (5 atoms): 9 s on 4 vCPUs (AMD EPYC).", "r²SCAN single point, 12 runs: from 8 s (5 atoms, 128 k-points, spin-polarised) to 36 s (10 atoms, 320 k-points, spin-polarised, light settings) on 4 vCPUs (Intel Xeon), summing to 3.8 min.", "r²SCAN single point (10 atoms, 648 k-points, spin-polarised): 76 s on 16 vCPUs (Intel Xeon).", "r²SCAN relaxation (5 atoms, 588 k-points, spin-polarised, 4 steps): 23 s on 4 vCPUs (Intel Xeon).", "r²SCAN relaxation, 3 runs (spin-polarised): from 17 s (5 atoms, 1,296 k-points, 5 steps) to 76 s (10 atoms, 648 k-points, 8 steps) on 16 vCPUs (Intel Xeon), summing to 1.9 min.", "r²SCAN single point with band energies (10 atoms, 648 k-points, bands at 292 k-points, spin-polarised): 43 s on 16 vCPUs (Intel Xeon).", "Together these used 80 vCPU-minutes."]}}